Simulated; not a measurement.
{"formula": "AgCu3F6", "space_group": "C2/m", "property": "relaxed structure and formation energy", "method": {"name": "r²SCAN+U (U = 3 eV on Cu)", "program": "dft", "known_error": "On oxides, oxysalts and halides of mono- and divalent Cu in our tests, each left out of the fit of its elements' energies, it missed measured formation enthalpies by 0.02 eV per atom on average. Its competing phases and elements may have used one too. Put on one zero, their energies agreed within 0.13 meV per atom in nine of ten, but about one magnetic run in fifty ended in another state."}, "notes": ["A learned potential took the relaxation's first steps, and DFT finished it. No distortion of lower symmetry was looked for, except any that an order of spins or orbitals brings, so the crystal may be unstable against one.", "The hull is built from a list of measured and predicted phases of these elements, in the same method. Most of those were relaxed by a learned potential and then loosely by DFT, which in a few left the potential's cell as it was.", "The energies of the metals with a U, and of O₂, F₂ and Cl₂, each have a shift that is fitted to measured formation enthalpies.", "A label such as Cu1 counts that element's sites, in the structure's order.", "The formation energy is relative to fcc Ag, Cu's fitted energy and F₂'s fitted energy.", "Our list of phases has no other structure of this formula, so none was compared.", "In our tests on five chlorides and bromides, the gap in r²SCAN with a U was up to 1.5 eV too narrow. We have tested no fluoride, whose gap may be several eV too narrow.", "r²SCAN+U can choose the wrong magnetic order, or give one to a crystal that really has none.", "Where Cu is beyond divalent, the gap and the moments can be false: r²SCAN with a U gave both to LaCuO₃, whose films are paramagnetic metals (Wang et al., arXiv:2504.07369, 2025).", "With a U, an order of the d orbitals can distort a crystal far more than it really does."], "caution": "Some of these results are doubtful; see the notes after them.", "structure": {"cell": {"a": 10.817, "b": 7.307, "c": 3.142, "beta": 92.59}, "sites": [["Ag", "2a", 0, 0, 0], ["Cu", "2b", 0, 0.5, 0], ["Cu", "4f", 0.25, 0.25, 0.5], ["F", "4i", 0.1895, 0, 0.4673], ["F", "8j", 0.1242, 0.2966, 0.8944]], "relaxed_in": "r²SCAN+U (U = 3 eV on Cu)", "before_relaxation": {"source": "a calculated one from the Alexandria database", "space_group": "Cmmm", "cell": {"a": 7.345, "b": 10.932, "c": 3.245}, "sites": [["Ag", "2a", 0, 0, 0], ["Cu", "2b", 0.5, 0, 0], ["Cu", "4f", 0.25, 0.25, 0.5], ["F", "4j", 0, 0.1812, 0.5], ["F", "8p", 0.1895, 0.3747, 0]]}}, "values": {"formation_energy_eV_per_atom": -1.6, "energy_above_hull_meV_per_atom": 90, "band_gap_eV": 0.68, "gap_is_direct": false, "least_direct_gap_eV": 0.7, "density_g_per_cm3": 5.52, "volume_Å3_per_atom": 12.4, "magnetic_order": "antiferromagnetic", "kind_of_order_is_decided_in_this_method": true, "net_moment_μB_per_formula_unit": 0.0, "dimensions_of_bonding": 3, "is_polar": false, "nearest_neighbours_Å": {"Cu–F": 1.91, "Ag–F": 2.47}, "neighbours": {"Ag": "8 F (2 at 2.47, 4 at 2.58 and 2 at 2.70 Å) and 2 Ag at 3.14 Å", "Cu1": "4 F at 2.04 Å [CuF₄ square, angles 87 to 93°]", "Cu2": "6 F (2 at 1.91, 2 at 1.94 and 2 at 2.31 Å) [CuF₆ octahedron, uneven bonds, angles 84 to 96°]", "F1": "2 Cu at 1.94 Å (140° apart) and 2 Ag at 2.47 and 2.70 Å", "F2": "3 Cu (1 at 1.91, 1 at 2.04 and 1 at 2.31 Å, the nearest two 137° apart) and 1 Ag at 2.58 Å"}, "shortest_distances_of_other_pairs_Å": {"Cu–Cu": 3.14, "Ag–Cu": 3.57}, "lowest_mixture_of_other_formulas": [{"formula": "CuF2", "space_group": "P2_1/c", "share_of_atoms": 0.9, "formation_energy_eV_per_atom": -1.878, "structure_is_from": "the Materials Project"}, {"formula": "Ag", "share_of_atoms": 0.1}], "energy_above_that_mixture_meV_per_atom": 90}, "notes_on_the_results": {"notes": ["The crystal's relaxation began in space group Cmmm with 10 atoms in the primitive cell, and didn't keep that symmetry.", "Through its 8 F, Ag shares edges with 2 Ag and 10 Cu. Through its 4 F, Cu1 shares edges with 2 Ag, and corners with 8 Cu (Cu–F–Cu 110 to 137°). Through its 6 F, Cu2 shares edges with 4 Ag and 2 Cu, and corners with 6 Cu (Cu–F–Cu 110 to 140°).", "Occupations of the d shells' natural orbitals, out of 1 for each spin, with U = 3 eV on Cu: Cu1, 1.00 × 3, 0.96, 0.94 in both spins; Cu2, majority 1.00 × 2, 0.99 × 3 and minority 1.00 × 3, 0.99, 0.27.", "The electrons with a U may settle in several states, and this is the lowest that a search found in this cell. The orbitals with a U have less symmetry than the starting structure, and the atoms were free to follow.", "The band gap is indirect, from the zone-boundary point k = (1, 0, 0) to a point near k = (0.74, 0.21, −0.15). The least direct gap lies at a point near k = (0.79, 0.04, −0.13). Here k is in the reciprocal axes of the conventional cell."]}, "run_times": {"relaxation_and_ground_state": ["The learned potential PET-MAD, first guess at the structure, which DFT may not use (10 atoms): 11 s on 4 vCPUs (AMD EPYC).", "r²SCAN+U single point, 19 runs (10 atoms): from 8 s (210 k-points, light settings) to 22 s (210 k-points, spin-polarised, light settings) on 4 vCPUs (AMD EPYC), summing to 5.1 min.", "r²SCAN+U single point, 22 runs (spin-polarised): from 8 s (10 atoms, 256 k-points, light settings) to 45 s (40 atoms, 64 k-points, light settings) on 16 vCPUs (AMD EPYC), summing to 7.9 min.", "r²SCAN+U search for the lowest filling of the orbitals, 3 runs (10 atoms, 24 k-points, spin-polarised, light settings): 15 to 38 s each on 4 vCPUs (AMD EPYC), summing to 69 s.", "r²SCAN+U relaxation, 7 runs (spin-polarised): from 18 s (10 atoms, 300 k-points, 4 steps) to 11 min (40 atoms, 192 k-points, 11 steps) on 16 vCPUs, summing to 15 min.", "r²SCAN+U single point with band energies, 3 runs (10 atoms, 300 k-points, spin-polarised): from 14 s (bands at 15 k-points) to 50 s (bands at 455 k-points) on 16 vCPUs, summing to 82 s.", "Together these used 7.0 vCPU-hours."]}}